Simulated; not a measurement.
{"formula": "CaGa4O7", "space_group": "C2/c", "property": "point defect", "of": {"defect": "Mg on Ga's site", "site_is_one_of": [["Ga", "8f", 0.121, 0.4365, 0.7447], ["Ga", "8f", 0.16, 0.0852, 0.8134]]}, "method": {"name": "r²SCAN supercell at one k-point, searched from several starting structures in PBEsol, corrected for its size, and set against HSE06's band edges", "program": "VASP 6.6.1, with our DFT code for the band edges and the permittivity, and pydefect 0.10.1 for the correction", "known_error": "Twenty-four acceptors' levels were 0.26 eV from measured ones on average, and mostly too deep; formation energies were 0.5 eV off for Schottky and Frenkel pairs, nearly all in halides, and a like calculation of neutral oxygen vacancies was 0.8 eV off."}, "notes": ["Charges from +1 to −1 were calculated, in a supercell of 96 atoms whose images lie 10.7 Å apart. There, at one mean-value k-point, away from Γ, VASP relaxed ten defect structures with PBEsol, and then, with r²SCAN, the best at each charge that the defect held. A relaxation stops, often at its first step in the second functional, once it is predicted to gain under 4 meV more in the first or 8 meV in the second, and that gain is counted. One that runs out of steps may have up to 50 meV left. The size correction (after Kumagai and Oba) uses a static permittivity of 7.0 to 15.1 by axis.", "Each charge's spin was chosen at a k-point that splits degenerate levels, and in PBEsol unless another came close there, so a higher one may be the true one. Only the nearest neighbours are listed, so longer bonds may be left out.", "The remaining notes are on the crystal's structure and ground state.", "The gap in r²SCAN is typically 20 to 30% too narrow, by our tests."], "caution": "Some of these results are doubtful; see the notes after them.", "values": {"stable_charges": null, "transition_levels": null, "formation_energy_with_fermi_level_at_valence_band_top_eV": null, "formation_energy_with_fermi_level_in_mid_gap_eV": null}, "structure": {"cell": {"a": 13.113, "b": 9.119, "c": 5.617, "beta": 104.78}, "sites": [["Ca", "4e", 0, 0.2066, 0.25], ["Ga", "8f", 0.121, 0.4365, 0.7447], ["Ga", "8f", 0.16, 0.0852, 0.8134], ["O", "4e", 0, 0.464, 0.25], ["O", "8f", 0.1136, 0.25, 0.6355], ["O", "8f", 0.1141, 0.0659, 0.0935], ["O", "8f", 0.1929, 0.4384, 0.0801]], "relaxed_in": "r²SCAN", "starting_structure": "a measured one from the Crystallography Open Database"}, "ground_state": {"method": "r²SCAN", "program": "our DFT code", "energy_above_hull_meV_per_atom": 0, "magnetic_order": "none"}, "notes_on_the_results": {"notes": ["The band edges are HSE06's, by our DFT code, 4.5 eV apart. Aligned by the mean electrostatic potential, HSE06's valence-band top lies 0.79 eV below r²SCAN's, and its conduction-band bottom 0.38 eV above r²SCAN's, whose gap is 3.30 eV with the supercell's settings. Unless it is said below, a deep level stays put while those edges move, so its depth changes by that edge's shift.", "The defect's levels aren't settled, since at a charge of +1, 0 and −1 the whole cell rearranged. Started from the same rearrangement, the perfect supercell gains nothing that matters in PBEsol, so the rearrangement is the defect's own, and reaches too far for this cell.", "The study goes on without counting those runs of the defect, so none of the numbers below is settled. That leaves no calculated state at a charge of 0 and −1, though one there may be stable. It may lie far lower, so any formation energy below may be far too high, and any charge beyond those that were calculated is a guess. As the Fermi level rises through the gap, the defect's charge goes from +1 to 0. (+1/0) isn't settled: at a charge of 0, a state that holds its electron may be missing. It isn't known whether the defect can turn negative. At a charge of +1 the hole has a wide orbital made of the band's own states, so that hole's energy is counted from the valence-band top, and moves with it from r²SCAN to HSE06.", "At a charge of +1, with two unpaired electrons and 43% of the atoms' spin on two O, it has 4 O at 1.90 to 1.97 Å, where Ga had 4 O at 1.80 to 1.88 Å.", "Formation energy, not settled: 4.83 eV with the Fermi level in mid-gap (2.59 eV at the valence-band top and 7.01 eV or less at the conduction-band bottom), under the conditions of growth that favour the defect most, with chemical potentials, counted from the elements at 0 K, of −5.19 eV for Mg and −3.58 eV for Ga, in equilibrium with O₂ gas at 1000 K and 1 bar, solid CaGa₂O₄ from the Materials Project and solid MgGa₂O₄ from OQMD.", "At a charge of +1, 0 and −1 at least one starting structure didn't settle, or rearranged the whole cell, and is left out. It didn't settle on every site, so a lower one may have been missed.", "These further numbers aren't settled. States at a charge of +1, 0 and −1 aren't counted, since the whole cell rearranged. If they are counted, then by r²SCAN's own states, at +1, 0 and −1, (+1/0) lies 0.01 eV above the valence-band top, and (0/−1) lies 1.17 eV above the valence-band top. The formation energy in mid-gap is then 1.26 eV, under the conditions of growth that favour the defect most."]}, "run_times": {"this_property": ["Our DFT code, r²SCAN single point (24 atoms, 32 k-points): 11 s on 4 vCPUs (Intel Xeon 6975P-C).", "Our DFT code, HSE06 single point with band energies (24 atoms, 24 k-points, bands at 1 k-point): 82 s on 16 vCPUs (AMD EPYC).", "Our DFT code, r²SCAN single point with band energies (24 atoms, 60 k-points, bands at 4 k-points): 18 s on 4 vCPUs (Intel Xeon 6975P-C).", "Our DFT code, r²SCAN DFPT Γ-point phonons, permittivity and Born charges with their ground state (24 atoms, 32 k-points, further k-points of its own for the field's response): 77 s on 16 vCPUs (AMD EPYC).", "pydefect, finite-size charge corrections, 11 runs: 2 to 3 s each on 4 vCPUs (AMD EPYC), summing to 27 s.", "Its runs, timed or not, include those on the perfect crystal, and any on an element, but not those behind its hull of competing phases."]}}